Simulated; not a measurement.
{"formula": "Ge3Te2Se", "space_group": "P-3m1", "property": "electronic permittivity and Born charges", "method": {"name": "HSE06 perturbation theory, with the ions held, on the structure from r²SCAN+rVV10", "program": "dft", "known_error": "In our tests of HSE06 on 19 crystals without moments, the electronic permittivity was typically 2% from the measured one, and at worst 35% too low."}, "notes": ["The indices and the reflectance, at normal incidence, hold well below the gap and above the vibrations, and the polarisability is by Clausius and Mossotti's relation. A single permittivity is a mean over directions, and the single index and the reflectance follow from the mean electronic permittivity. The principal indices are listed lowest first, and the birefringence is their spread.", "Tensors have x along a and y in the plane of a and b, and a Born tensor is that of the atom at its site's listed position, with a row for each direction of the field. An element's sites are numbered in the structure's order.", "The remaining notes are on the crystal's structure and ground state.", "With spin–orbit coupling a gap in r²SCAN+rVV10 is usually too narrow, so it needn't be nearer the real one than the gap without."], "caution": "Some of these results are doubtful; see the notes after them.", "structure": {"cell": {"a": 4.118, "c": 10.044}, "sites": [["Ge", "1a", 0, 0, 0], ["Ge", "2d", "1/3", "2/3", 0.3473], ["Te", "2d", "1/3", "2/3", 0.8261], ["Se", "1b", 0, 0, 0.5]], "relaxed_in": "r²SCAN+rVV10", "starting_structure": "a calculated one from the Materials Project"}, "values": {"electronic_permittivity": 55.8, "refractive_index": 7.47, "principal_refractive_indices": [7.376, 7.519, 7.519], "birefringence": 0.143, "reflectance_below_the_gap": 0.584, "electronic_polarisability_Å3_per_formula_unit": 33.4, "electronic_permittivity_tensor": [[56.5, 0, 0], [0, 56.5, 0], [0, 0, 54.4]], "born_charges_e": [{"site": "Ge1", "mean": 8.83, "tensor": [[8.8, 0, 0], [0, 8.8, 0], [0, 0, 8.88]]}, {"site": "Ge2", "mean": 8.85, "tensor": [[9.0, 0, 0], [0, 9.0, 0], [0, 0, 8.55]]}, {"site": "Te", "mean": -8.49, "tensor": [[-8.44, 0, 0], [0, -8.44, 0], [0, 0, -8.58]]}, {"site": "Se", "mean": -9.55, "tensor": [[-9.91, 0, 0], [0, -9.91, 0], [0, 0, -8.83]]}]}, "ground_state": {"method": "r²SCAN+rVV10", "program": "dft", "energy_above_hull_meV_per_atom": 64, "magnetic_order": "none"}, "notes_on_the_results": {"notes": ["The field's first k-mesh was too coarse, so HSE06's response is from a finer one. The DFT code puts the error of ε∞ from its k-points at 1, or 1.8% of its mean, which is within the 5% that we allow.", "Where the gap without exact exchange is narrow or closed, as it is here, HSE06's electronic permittivity can be far off.", "Spin–orbit coupling closes the gap in r²SCAN+rVV10, so these values, which leave it out, may be far off.", "The structure's stability wasn't tested in HSE06. In r²SCAN+rVV10 a vibration at Γ is imaginary, at 111i cm⁻¹.", "The remaining notes are on the crystal's structure and ground state.", "Another structure of this formula, one from OQMD in space group P3m1, lies 19 meV per atom below the crystal.", "In r²SCAN+rVV10, a gap as narrow as this crystal's is often half the real one, or less."]}, "run_times": {"this_property": ["HSE06 single point (6 atoms, 81 k-points): 15 s on 16 vCPUs (AMD EPYC).", "HSE06 DFPT permittivity and Born charges with their ground state (6 atoms, 81 k-points): 6.0 min on 16 vCPUs (AMD EPYC).", "HSE06 DFPT permittivity and Born charges with their ground state (6 atoms, 243 k-points, 3,200-point non-uniform k-mesh for the field's response in a reduced basis, 3×3×3 k-mesh for the exact exchange in that response): 20 min on 32 vCPUs (Intel Xeon).", "Together these used 12 vCPU-hours."]}}